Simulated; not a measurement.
{"step": "MoF5* + Si* → MoF4* + SiF*", "face": "tetragonal MoSi₂(112)", "about": "Part of a network of reactions for the thermal atomic layer deposition of MoSi2 on itself. The slab was cut from the crystal at rev-vdW-DF2's lattice (a = 3.215, c = 7.867 Å), and is 8.3 Å thick, with its lowest 57% of atoms held and Si outermost. In rev-vdW-DF2 it had the lowest surface energy of 19 endings of 9 low-index faces that aren't polar, each in its smallest cell, at chemical potentials midway between those of the film's equilibria with its two neighbouring solids. In rev-vdW-DF2's tests of this slab with Cl, CO and an adatom, a finer k-mesh than the energies' moved an energy of adsorption by up to 0.02 eV (1.8%), a wider cell (where the site was the same) by 0.03 eV (2.3%), and more held layers by 0.09 eV (7.4%), where the percentages are of those energies' mean size. Its outer atoms shift off their symmetric places, in patterns that lie within 0.02 eV a cell of one another. The film is taken to be this form of the crystal, though it may grow in another, or be amorphous.", "method": "Plane-wave PAW DFT in our DFT code. rev-vdW-DF2 made the structures and vibrations, from starts that learned potentials proposed, and r²SCAN+rVV10, optB88-vdW and RPBE are single points on those structures. optB88-vdW is close kin to rev-vdW-DF2, so their agreement shows little, and RPBE has no dispersion, so it binds large fragments too weakly. A star marks what is adsorbed. Each fragment is alone in its cell on a clean face, where a film that grows is crowded and rough. Energies are electronic, with no zero-point energy unless they say so. The slab is Mo24Si60, with its lowest 48 atoms held, in a cell of 1.24 nm² by 25 Å, with a dipole correction. Its k-mesh is 2×2 shifted for structures and 3×3 for energies, which are extrapolated from a Gaussian smearing of 0.2 eV. Each energy had a search for lower electronic states. rev-vdW-DF2's also tested for a magnet, and the other methods have spin only where it found one. Wavenumbers are with the slab held still, so by the reduced mass the stretch of a bond to one of its atoms is too low, by up to about half where that atom is much the lighter. Reactants and products are each at their lowest found, and apart, from runs that aren't among those timed here. For a metal complex that any cycle doses, a whole silane, H2, O2, O3 and N2O, that is only among the forms in which it lands from the gas. Atoms count as bonded within 1.22 times the sum of their covalent radii plus 0.1 Å, and hollows of different stacking aren't told apart.", "search": "The learned potential PET-MAD began 36 scans and 80 guesses with the bonds half made, and refined the lowest, which it also tried at 24 other places. Another learned potential climbed from 32 copies of the lowest tops. DFT tried 2 of the lowest paths, and a lower one may exist. Moves between sites and conformers are taken to be faster than the step. One calculator jumped between all these structures, which is the likely cause of any warning on its trajectory's energy.", "known_errors": ["Against 15 barriers of small molecules on Ru, Rh, Ir and NiAl, derived from measurements (three are those of functionals that match molecular beams, one of them RPBE), the mean absolute error was 0.41 eV (46% of the mean size) in rev-vdW-DF2, 0.50 (55%) in r²SCAN+rVV10, 0.35 (39%) in optB88-vdW and 0.16 (18%) in RPBE. On average rev-vdW-DF2 put the 7 from the gas 0.56 eV (77%) too low, the 5 splittings on the surface 0.29 eV (31%) too low and the 3 recombinations 0.28 eV (22%) too high. In rev-vdW-DF2, 29 differences between them of over 0.2 eV (0.87 on average) were 58% off, and 86% had the right sign. So rev-vdW-DF2 missed our pass mark (0.2 eV and 25%, with differences under 50% off and 85% right in sign). RPBE met it. Trends between faces are barely tested. No measured case had a halogen, a precursor or a large ligand, or was on Mo or a silicide.", "In all 26 whole reactions that were checked against tabulated enthalpies (of metal halides, carbonyls and RuO₄), all four methods put the way from the gaseous precursor to the film too far uphill, by a mean 1.6 to 1.9 eV a molecule (47% to 57% of the mean size). Their spread doesn't show this error, and how it's shared among the steps is unknown.", "A random 162 steps were searched again on PET-MAD alone, about three times as hard and from another seed. In rev-vdW-DF2 its top was over 0.1 eV lower (about 14% of a typical barrier) in 24, and that much higher in 11. Only 10 of the lower ones were converged saddles that lead to the products, and those were at most 0.5 eV lower.", "As a test of the program alone, VASP made r²SCAN+rVV10 single points on the same structures for 1099 steps of smaller fragments without spin. Its barriers differed from our DFT code's by a mean 0.004 eV (0.6% of their mean size), and by at most 0.03."], "outcome": "The top is a saddle that was converged on DFT's forces, with a negative curvature along its mode. DFT relaxations from its two sides gave the structures before and after it. Those could stop at 0.05 eV/Å, so either may be a shelf and no true minimum.", "top_above_the_reactants_eV": {"r²SCAN+rVV10": 0.97, "optB88-vdW": 0.57, "RPBE": 0.65}, "reaction_energy_eV": {"rev-vdW-DF2": -0.33, "r²SCAN+rVV10": -0.37, "optB88-vdW": -0.29, "RPBE": -0.42, "range": "0.13 eV, 37% of their mean size (0.08 eV without RPBE)", "signs": "agree"}, "rates": {"about": "By transition-state theory, at kT/h over the highest in free energy of the top and the two sides, with no tunnelling, diffusion or count of equivalent paths. Where two fragments meet, a constant is per site, and is to be multiplied by both coverages. The adsorbate's atoms vibrate harmonically on a rigid slab, with imaginary modes and those under 50 cm⁻¹ raised to that, which understates the entropy of what is loosely bound.", "°C": [200, 300, 400], "forward": {"rev-vdW-DF2_zero_point_change_to_the_top_eV": -0.03, "rev-vdW-DF2_prefactor_over_the_top_at_300_°C_per_s": "1.2e+13", "log10_rate_constant_per_s": {"rev-vdW-DF2": [7.4, 8.5, 9.2], "r²SCAN+rVV10": [3.0, 4.8, 6.1], "optB88-vdW": [7.3, 8.3, 9.1], "RPBE": [6.4, 7.6, 8.5], "range": [4.4, 3.7, 3.1], "range_without_RPBE": [4.4, 3.7, 3.1]}}, "backward": {"rev-vdW-DF2_zero_point_change_to_the_top_eV": -0.04, "rev-vdW-DF2_prefactor_over_the_top_at_300_°C_per_s": "5.0e+12", "log10_rate_constant_per_s": {"rev-vdW-DF2": [3.6, 5.2, 6.4], "r²SCAN+rVV10": [-1.3, 1.2, 2.9], "optB88-vdW": [3.9, 5.5, 6.6], "RPBE": [1.6, 3.6, 5.0], "range": [5.2, 4.3, 3.7], "range_without_RPBE": [5.2, 4.3, 3.7]}}}, "in_rev-vdW-DF2": {"apart": {"MoF5*": "Mo to 1 Mo and 2 Si; F to 1 Si (×3)", "Si*": "Si to 1 Mo and 4 Si", "MoF4*": "Mo to 1 Mo and 2 Si; F to 1 Si (×2)", "SiF*": "Si to 1 Mo and 4 Si"}, "along_the_path": {"before": {"eV_against_the_top_on_the_structures_mesh": -0.16, "parting_Mo1–F6_Å": 1.92, "forming_F6–Si7_Å": 3.29, "bonded": "Mo to 1 Mo and 2 Si; F to 1 Si (×2); Si to 2 Mo and 4 Si"}, "top": {"eV_against_the_top_on_the_structures_mesh": 0.0, "parting_Mo1–F6_Å": 2.06, "forming_F6–Si7_Å": 2.1, "bonded": "Mo to 1 Mo and 3 Si; F to 1 Si (×2); Si to 1 Mo and 4 Si"}, "after": {"eV_against_the_top_on_the_structures_mesh": -1.49, "parting_Mo1–F6_Å": 3.38, "forming_F6–Si7_Å": 1.62, "bonded": "Mo to 1 Mo and 3 Si; F to 1 Si (×2); Si to 1 Mo and 3 Si"}}, "at_the_top": {"bonds_to_the_slab_Å": {"Mo1–Si(s)": [2.55, 2.93, 3.15], "Mo1–Mo(s)": [2.89], "F2–Si(s)": [1.68], "F4–Si(s)": [1.69], "Si7–Si(s)": [2.59, 2.61, 2.63, 2.76], "Si7–Mo(s)": [2.99]}, "own_bonds_Å": {"Mo1–F2": 2.42, "Mo1–F3": 1.87, "Mo1–F4": 2.54, "Mo1–F5": 1.89, "Mo1–F6": 2.06, "F6–Si7": 2.1}, "bader_charge_e": -1.49, "bader_charges_e": {"Mo1": 1.73, "F2": -0.85, "F3": -0.56, "F4": -0.86, "F5": -0.61, "F6": -0.71, "Si7": 0.38}, "work_function_eV": {"clean": 4.58, "with_it": 5.51}, "d_band_centre_of_the_bonded_atoms_when_clean_eV": -0.28, "moment_of_the_cell_μB": 0.92, "largest_move_of_a_slab_atom_Å": 0.51, "wavenumbers_cm-1": "106i 68 78 84 104 118 130 145 153 165 172 180 202 215 231 254 414 522 534 593 636", "structure_Å": "Mo1 0.00 0.00 1.67; F2 -1.56 -1.84 1.71; F3 0.31 -0.79 3.33; F4 1.63 -1.94 1.48; F5 -1.58 0.97 2.05; F6 0.84 1.73 2.40; Si7 0.87 3.11 0.82; Mo(s) -0.12 -0.63 -1.14; Si(s) -0.94 1.77 -0.47; Si(s) 1.83 0.65 0.02; Si(s) -1.84 -1.98 0.06; Si(s) 2.12 -1.71 -0.13; Si(s) 0.67 3.36 -1.78; Mo(s) 3.08 2.56 -1.12; Si(s) 2.25 4.97 -0.41"}}, "notes": ["Past the top further bonds part, to give Mo(SiF)F2* + 2 F*, so the path doesn't end at the equation's products, and any backward rate follows only from detailed balance."], "doubts": ["Some of these results are doubtful; see the notes after them."], "notes_on_the_results": {"doubts": ["SiF* moves distant atoms of the slab by up to 0.43 Å, so its energy may include a change of the face itself."]}, "run_times": ["a search for a fragment's poses with the learned potential PET-MAD (90 atoms): 601 s on 16 vCPUs (AMD EPYC).", "a search for a step's saddles with the learned potential PET-MAD (91 atoms): 3,451 s on 16 vCPUs (AMD EPYC).", "rev-vdW-DF2 search for a saddle and its ends in our DFT code, with the learned potential PET-MAD choosing the steps, 2 runs (91 atoms): 1,049 to 3,841 s each on 16 vCPUs (AMD EPYC).", "rev-vdW-DF2 relaxation of a slab in our DFT code (84 atoms): 23 s on 16 vCPUs (AMD EPYC).", "rev-vdW-DF2 single point on a slab in our DFT code, with a search for lower electronic states, 3 runs (84 to 91 atoms): 16 to 224 s each on 16 vCPUs (AMD EPYC).", "r²SCAN+rVV10 single point on a slab in our DFT code, with a search for lower electronic states, 2 runs (84 to 91 atoms): 92 to 458 s each on 16 vCPUs (AMD EPYC).", "optB88-vdW single point on a slab in our DFT code, with a search for lower electronic states, 2 runs (84 to 91 atoms): 29 to 252 s each on 16 vCPUs (AMD EPYC).", "RPBE single point on a slab in our DFT code, with a search for lower electronic states, 2 runs (84 to 91 atoms): 41 to 180 s each on 16 vCPUs (AMD EPYC).", "searches for saddles and their ends with a learned potential, and not DFT (91 atoms): 40 s on one shared H100.", "rev-vdW-DF2 force constants of an adsorbate by finite differences in our DFT code, 2 runs (91 atoms): 472 to 560 s each on 16 vCPUs (AMD EPYC)."]}